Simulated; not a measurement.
{"formula": "La2CuZn4Ge3", "space_group": "P-4m2", "property": "Bader charges", "method": {"name": "r²SCAN, with Bader's analysis of the density", "program": "our DFT code", "known_error": "In our tests on over 100 crystals, our DFT code's and VASP's mean charges of an element differed by 0.01 e in the median, and by about 0.3 e at most, in perchlorates, where our DFT code's match a calculation with all the electrons."}, "notes": ["Sites are numbered by element in the order of the structure's list, and are given only where an element's atoms differ by 0.05 e or more.", "A Bader charge is not an oxidation state: in a salt it's usually smaller, and in an alloy it also counts how the atoms share the space.", "Our own script averages the atoms' charges, and gives any maximum of the density on a bond between two like atoms of a non-metal or metalloid to those atoms.", "Electrons between the atoms, as in an electride, count as an atom's unless the density has a maximum there."], "structure": {"cell": {"a": 4.266, "c": 10.476}, "sites": [["La", "2g", 0, 0.5, 0.2452], ["Cu", "1a", 0, 0, 0], ["Zn", "1c", 0.5, 0.5, 0.5], ["Zn", "1d", 0, 0, 0.5], ["Zn", "2g", 0, 0.5, 0.8767], ["Ge", "1b", 0.5, 0.5, 0], ["Ge", "2g", 0, 0.5, 0.6394]], "relaxed_in": "r²SCAN", "starting_structure": "a calculated one from the Alexandria database"}, "values": {"mean_charges_e": {"La": 1.49, "Cu": -0.43, "Zn": 0.0, "Ge": -0.86}, "charges_of_unlike_sites_e": {"Zn1": 0.14, "Zn2": 0.12, "Zn3": -0.12, "Ge1": -0.63, "Ge2": -0.97}, "mean_basin_volumes_Å3": {"La": 22.4, "Cu": 16.8, "Zn": 15.6, "Ge": 22.3}}, "ground_state": {"method": "r²SCAN", "program": "our DFT code", "energy_above_hull_meV_per_atom": 40, "magnetic_order": "none"}, "run_times": {"this_property": ["Our DFT code, r²SCAN single point with Bader charges (10 atoms, 486 k-points): 55 s on 4 vCPUs (AMD EPYC)."]}}